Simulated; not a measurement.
{"formula": "Sr2MnAs2", "space_group": "Cmc2_1", "property": "altermagnetism and spin splitting", "method": {"name": "r²SCAN+rVV10", "program": "dft", "known_error": "Its classing of a given order agreed with a second analysis for all 137 antiferromagnets in our tests, so it is as sure as the calculated order and structure."}, "notes": ["The remaining notes are on the crystal's structure and ground state.", "Without a U, the gap in r²SCAN+rVV10 of a compound with moments on an open d shell can be several times too narrow.", "r²SCAN+rVV10 can choose the wrong magnetic order, or give one to a crystal that really has none."], "structure": {"cell": {"a": 4.381, "b": 16.421, "c": 7.649}, "sites": [["Sr", "4a", 0, 0.0361, 0], ["Sr", "4a", 0, 0.2063, 0.331], ["Mn", "4a", 0, 0.4076, 0.1433], ["As", "4a", 0, 0.1663, 0.7215], ["As", "4a", 0, 0.44, 0.7976]], "relaxed_in": "r²SCAN+rVV10", "starting_structure": "a calculated one from the Alexandria database"}, "values": {"is_altermagnet": false, "largest_spin_moment_within_a_sphere_μB": 4.14, "best_other_order_less_best_altermagnet_meV_per_magnetic_atom": -36}, "ground_state": {"method": "r²SCAN+rVV10", "program": "dft", "energy_above_hull_meV_per_atom": 30, "magnetic_order": "antiferromagnetic"}, "notes_on_the_results": {"notes": ["In the calculated order, spins are opposed in all of the Mn–Mn pairs at 4.38 Å and in all at 4.88 Å. The real crystal's pattern can be another.", "It isn't an altermagnet, since a translation takes one spin's atoms to the other's, which makes the two spins' bands the same at every k-point. Of the orders that were searched, the best altermagnet lies 36 meV per Mn higher. That compares the best order of each sort on the structure and k-points of the search's rougher runs, and so leaves out what each gains by relaxing.", "The remaining notes are on the crystal's structure and ground state.", "The crystal lies 30 meV per atom above another structure of this formula, one from Alexandria in space group Ibam."]}}